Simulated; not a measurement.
{"formula": "MoN", "space_group": "P6_3mc", "property": "the elastic constants, and the bulk, shear and Young's moduli", "method": {"name": "small strains, starting from the crystal as relaxed in PBEsol", "program": "our DFT code", "run_in": "PBEsol", "as_run": ["Our DFT code strained the relaxed crystal, in PBEsol."], "in_general": "The cell is strained slightly along each independent direction, its atoms are relaxed, and the elastic constants are read from the stresses, in the ground state's own method and magnetic order. The moduli are Hill's means for a dense polycrystal at 0 K. They say how a perfect crystal gives at first, and nothing of when it yields or breaks. Our DFT code, VASP or ABINIT gives the forces and stresses, and our own scripts fit the constants to them. Outside our DFT code they also relax the atoms, and they correct VASP's stress for its cutoff."}, "notes": ["Our DFT code strained the relaxed crystal, in PBEsol."], "values": {"bulk_modulus_in_GPa": 367, "shear_modulus_in_GPa": 232, "Young's_modulus_in_GPa": 575}, "structure": {"cell": {"a": 5.682, "c": 5.621}, "sites": [["Mo", "2a", 0, 0, 0], ["Mo", "6c", 0.4896, 0.5104, 0.0072], ["N", "2b", "1/3", "2/3", 0.7372], ["N", "6c", 0.1666, 0.8334, 0.2618]], "relaxed_in": "PBEsol", "starting_structure": "a measured one from the Crystallography Open Database"}, "notes_on_the_results": {"notes": ["Elastic constants in GPa (atoms relaxed under strains of about 2%, x along a and y in the plane of a and b): C₁₁ = 582, C₁₂ = 207, C₁₃ = 242, C₃₃ = 796, C₄₄ = 287.", "A polycrystal, by Hill's mean: bulk modulus 367 GPa, shear modulus 232 GPa, Young's modulus 575 GPa, Poisson's ratio 0.24."]}, "run_times": {"this_calculation": ["Our DFT code, PBEsol relaxation in a fixed cell for the elastic constants, 4 runs (16 atoms, 12×12×12 k-mesh): from 56 s (5 steps) to 7.8 min (11 steps) on 16 vCPUs (Intel Xeon), summing to 16 min."]}}